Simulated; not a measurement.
{"formula": "LaO(O2)", "space_group": "Cmcm", "property": "infrared spectrum", "method": {"name": "r²SCAN, from the harmonic vibrations at Γ and the Born charges, with those charges from Berry phases, and with the electronic permittivity in PBEsol", "program": "dft", "known_error": "In our tests of r²SCAN on 200 measured infrared and Raman lines of 41 crystals, half of the frequencies were within 1.6% and nine in ten within 7%, soft ones worst, but no intensity was compared with a measurement; none of those tests was on a magnet."}, "notes": ["By symmetry, the optical modes are 4Ag + 4B1g + B2g + 3B3g, seen in Raman spectra alone; 2B1u + 3B2u + 3B3u, seen in infrared spectra alone; and Au, seen in neither.", "Only a few kinds of bond are examined in naming a mode's motion, so it may also stretch others.", "The magnetic order has less symmetry than the atoms, and the modes are averaged over its domains, so any splitting that it causes is left out.", "The lines are at their harmonic, transverse frequencies. Stability away from Γ wasn't calculated. Intensities are areas, averaged over directions and for a mole of the formula as it's written. A relative one has the largest as 100, and is null where symmetry forbids the line. Brackets give the direction of the field that is absorbed. Only the main shares of the kinetic energy are given.", "The remaining notes are on the crystal's structure and ground state.", "Where the moments lie on non-metals, the gap in r²SCAN can be far narrower than a hybrid functional's.", "r²SCAN can choose the wrong magnetic order, or give one to a crystal that really has none."], "caution": "Some of these results are doubtful; see the notes after them.", "structure": {"cell": {"a": 4.089, "b": 12.915, "c": 4.079}, "sites": [["La", "4c", 0, 0.1538, 0.25], ["O", "4c", 0, 0.741, 0.25], ["O", "8g", 0.1614, 0.4429, 0.25]], "relaxed_in": "r²SCAN", "starting_structure": "a calculated one from the Alexandria database"}, "values": {"infrared_active_lines": 8, "strongest_line_cm-1": 975, "its_intensity_km_per_mol": 618, "total_intensity_km_per_mol": 3107, "highest_polar_longitudinal_frequency_cm-1": 1029, "lines": [{"frequency_cm-1": 64, "symmetry": "B1g", "relative_intensity": null, "raman_active": true, "kinetic_energy": "O 80%, La 20%"}, {"frequency_cm-1": 119, "symmetry": "B3g", "relative_intensity": null, "raman_active": true, "kinetic_energy": "La 99%"}, {"frequency_cm-1": 121, "symmetry": "B3u (∥ a)", "relative_intensity": 14, "raman_active": false, "kinetic_energy": "O 84%, La 16%", "motion": "shifts O₂ groups"}, {"frequency_cm-1": 138, "symmetry": "B1g", "relative_intensity": null, "raman_active": true, "kinetic_energy": "La 80%, O 20%"}, {"frequency_cm-1": 144, "symmetry": "B2u (∥ b)", "relative_intensity": 29, "raman_active": false, "kinetic_energy": "O 79%, La 21%", "motion": "shifts O₂ groups"}, {"frequency_cm-1": 160, "symmetry": "B1u (∥ c)", "relative_intensity": 40, "raman_active": false, "kinetic_energy": "O 82%, La 18%", "motion": "shifts O₂ groups"}, {"frequency_cm-1": 191, "symmetry": "Ag", "relative_intensity": null, "raman_active": true, "kinetic_energy": "La 94%"}, {"frequency_cm-1": 259, "symmetry": "B1u (∥ c)", "relative_intensity": 84, "raman_active": false, "kinetic_energy": "O 92%", "motion": "stretches La–O"}, {"frequency_cm-1": 276, "symmetry": "Ag", "relative_intensity": null, "raman_active": true, "kinetic_energy": "O 98%", "motion": "shifts O₂ groups"}, {"frequency_cm-1": 305, "symmetry": "B3u (∥ a)", "relative_intensity": 47, "raman_active": false, "kinetic_energy": "O 97%", "motion": "turns O₂ groups"}, {"frequency_cm-1": 317, "symmetry": "B3g", "relative_intensity": null, "raman_active": true, "kinetic_energy": "O 99%", "motion": "shifts O₂ groups"}, {"frequency_cm-1": 318, "symmetry": "B2g", "relative_intensity": null, "raman_active": true, "kinetic_energy": "O 100%", "motion": "turns O₂ groups"}, {"frequency_cm-1": 323, "symmetry": "Ag", "relative_intensity": null, "raman_active": true, "kinetic_energy": "O 96%"}, {"frequency_cm-1": 327, "symmetry": "Au", "relative_intensity": null, "raman_active": false, "kinetic_energy": "O 100%", "motion": "turns O₂ groups"}, {"frequency_cm-1": 327, "symmetry": "B1g", "relative_intensity": null, "raman_active": true, "kinetic_energy": "O 100%", "motion": "turns O₂ groups"}, {"frequency_cm-1": 338, "symmetry": "B3u (∥ a)", "relative_intensity": 90, "raman_active": false, "kinetic_energy": "O 93%", "motion": "stretches La–O"}, {"frequency_cm-1": 400, "symmetry": "B3g", "relative_intensity": null, "raman_active": true, "kinetic_energy": "O 100%", "motion": "stretches La–O"}, {"frequency_cm-1": 417, "symmetry": "B2u (∥ b)", "relative_intensity": 100, "raman_active": false, "kinetic_energy": "O 95%", "motion": "stretches La–O"}, {"frequency_cm-1": 453, "symmetry": "B1g", "relative_intensity": null, "raman_active": true, "kinetic_energy": "O 100%", "motion": "stretches La–O"}, {"frequency_cm-1": 975, "symmetry": "B2u (∥ b)", "relative_intensity": 100, "raman_active": false, "kinetic_energy": "O 100%", "motion": "stretches O–O"}, {"frequency_cm-1": 1228, "symmetry": "Ag", "relative_intensity": null, "raman_active": true, "kinetic_energy": "O 100%", "motion": "stretches O–O"}]}, "ground_state": {"method": "r²SCAN", "program": "dft", "energy_above_hull_meV_per_atom": 59, "magnetic_order": "antiferromagnetic", "kind_of_order_is_decided_in_this_method": false}, "notes_on_the_results": {"notes": ["HSE06 gave no electronic permittivity. The electrons, or their response, did not reach self-consistency. So PBEsol stood in for HSE06. In our tests PBEsol+U's value was 8 to 34% above HSE06's in seven magnets, and 81% in one with a narrow gap, so it doesn't compare well with another crystal's in HSE06.", "The second strongest line, at 417 cm⁻¹, is 100% as strong as the strongest, so a small error could make them change places.", "The Born charges, as means over directions and each element's atoms, are 4.59 for La and −1.53 for O. A line's dipole needn't follow from the mean Born charges, since their principal values run from −3.36 to 0.76 for O.", "The remaining notes are on the crystal's structure and ground state.", "The crystal's relaxation began in space group P2_1/m with 8 atoms in the primitive cell, and ended within 0.03 Å of the higher symmetry of space group Cmcm.", "The magnetic order is undecided, since the lowest states are too close to rank with confidence.", "The gap depends on the order: in r²SCAN and on the same k-points, another state, with a net moment of 1.0 μB per formula unit, has a gap that is 0.27 eV narrower."]}, "run_times": {"this_property": ["r²SCAN finite-difference Γ-point phonons with their ground state (16 atoms, 120 k-points, spin-polarised): 9 s on one H100 GPU.", "r²SCAN single point with Berry-phase polarisation, 9 runs (16 atoms, 270 k-points, spin-polarised): 29 s to 2.0 min each on 4 vCPUs, summing to 12 min.", "r²SCAN single point with Berry-phase polarisation, 5 runs (16 atoms, 270 k-points, spin-polarised): 23 to 40 s each on 16 vCPUs, summing to 2.7 min.", "r²SCAN single point with Berry-phase polarisation, 3 runs (16 atoms, 270 k-points, spin-polarised): 4 s each on one H100 GPU, summing to 12 s.", "HSE06 single point (16 atoms, 36 k-points, spin-polarised): 21 s on 16 vCPUs (AMD EPYC).", "HSE06 DFPT permittivity and Born charges with their ground state, stopped by an error, 2 runs (16 atoms, 36 k-points, spin-polarised): 8.4 to 9.6 min each on 32 vCPUs (AMD EPYC).", "PBEsol single point (16 atoms, 50 k-points, spin-polarised): 12 s on 4 vCPUs (AMD EPYC).", "PBEsol single point (16 atoms, 180 k-points, spin-polarised): 20 s on 4 vCPUs (Intel Xeon 6975P-C).", "PBEsol single point with band energies (16 atoms, 180 k-points, bands at 193 k-points, spin-polarised): 3 s on one H100 GPU.", "PBEsol single point with band energies (16 atoms, 180 k-points, bands at 47 k-points, spin-polarised): 24 s on 4 vCPUs (Intel Xeon 6975P-C).", "PBEsol DFPT permittivity and Born charges with their ground state (16 atoms, 180 k-points, further k-points of its own for the field's response, spin-polarised): 51 s on 16 vCPUs (AMD EPYC).", "Together these used 12 vCPU-hours and 24 s of an H100."]}}